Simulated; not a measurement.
{"formula": "SrNi3Si2", "space_group": "P6_3/mmc", "property": "electric field gradients and quadrupole couplings", "method": {"name": "r²SCAN", "program": "our DFT code", "known_error": "In our tests on 74 crystals, 83 quadrupole couplings of various elements lay typically 10% from the measured ones, and within 25% four times in five, though small ones can be far off."}, "notes": ["The gradients are for atoms at rest. Vzz is the tensor's principal value of largest size. A coupling is the size of eQVzz/h, for the isotope's tabulated quadrupole moment Q (Stone, IAEA, INDC(NDS)-0833, 2021). A site's number counts its element's sites in the structure's order."], "caution": "Some of these results are doubtful; see the notes after them.", "values": {"sites": {"Sr": {"Vzz_1e21_V_per_m2": -5.69, "asymmetry": 0.0, "isotope": "87Sr", "quadrupole_coupling_size_MHz": 41.9, "highest_NQR_line_MHz": 6.99}, "Ni1": {"Vzz_1e21_V_per_m2": 1.24, "asymmetry": 0.0, "Vzz_axis": "along c", "isotope": "61Ni", "quadrupole_coupling_size_MHz": 4.84, "highest_NQR_line_MHz": 2.42}, "Ni2": {"Vzz_1e21_V_per_m2": 0.7, "asymmetry": 0.0, "Vzz_axis": "along c (towards a neighbouring Si)", "isotope": "61Ni", "quadrupole_coupling_size_MHz": 2.74, "highest_NQR_line_MHz": 1.37}, "Si": {"Vzz_1e21_V_per_m2": 1.54, "asymmetry": 0.0}}}, "structure": {"cell": {"a": 3.929, "c": 14.15}, "sites": [["Sr", "2b", 0, 0, 0.25], ["Ni", "2a", 0, 0, 0], ["Ni", "4f", "1/3", "2/3", 0.0776], ["Si", "4f", "1/3", "2/3", 0.5855]], "relaxed_in": "r²SCAN", "starting_structure": "a calculated one from the Open Quantum Materials Database"}, "ground_state": {"method": "r²SCAN", "program": "our DFT code", "energy_above_hull_meV_per_atom": 27, "magnetic_order": "none"}, "notes_on_the_results": {"notes": ["At Ni2, a coarser mesh of k-points changes the gradient by 11%.", "By Löwdin's projections, Ni1's d orbitals hold 8.87 electrons, and dxy + dx²−y² − (dxz + dyz)/2 − dz² is −0.08, with z along the axis of Vzz; Ni2's d orbitals hold 8.90 electrons, and dxy + dx²−y² − (dxz + dyz)/2 − dz² is −0.06, with z along the axis of Vzz. These counts move charge from anions to cations, so they compare only between sites with like neighbours, and to about 0.03 electron. A positive imbalance makes Vzz more positive, but uneven p orbitals, which aren't counted, often outweigh it.", "The gradient at Ni1 and Ni2 is less sure than the known error says. In our repeats of gradients over 0.3 × 10²¹ V/m² that passed our other checks, our DFT code's and VASP's sizes differed by over a quarter at 17 of 48 sites of Ni and 12 of 44 of Ir, against 4% of all others.", "At Sr and Si, a coarser mesh of k-points may change the gradient by up to a quarter, or by 0.04 × 10²¹ V/m² where it is small."]}, "run_times": {"this_property": ["Our DFT code, r²SCAN single point with electric field gradients (12 atoms, 1,280 k-points): 11 s on 16 vCPUs (AMD EPYC).", "Our DFT code, r²SCAN single point with electric field gradients (12 atoms, 676 k-points): 24 s on 4 vCPUs (AMD EPYC).", "Our DFT code, r²SCAN single point (12 atoms, 676 k-points): 28 s on 4 vCPUs (AMD EPYC).", "Together these used 6.4 vCPU-minutes."]}}